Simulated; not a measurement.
{"formula": "Ba3Pt2As4", "space_group": "C2/m", "property": "electric field gradients and quadrupole couplings", "method": {"name": "r²SCAN+rVV10", "program": "dft", "known_error": "In our tests on 74 crystals, 83 quadrupole couplings of various elements lay typically 10% from the measured ones, and within 25% four times in five, though small ones can be far off."}, "notes": ["The gradients are for atoms at rest. Vzz is the tensor's principal value of largest size. A coupling is the size of eQVzz/h, for the isotope's tabulated quadrupole moment Q (Stone, IAEA, INDC(NDS)-0833, 2021). A site's number counts its element's sites in the structure's order.", "Spin–orbit coupling is left out, which can move the gradients at and beside Pt. In our tests it moved some heavy elements' by next to nothing, and Bi's in Bi₂Se₃ by over half."], "caution": "Some of these results are doubtful; see the notes after them.", "values": {"sites": {"Ba1": {"Vzz_1e21_V_per_m2": 5.22, "asymmetry": 0.98, "isotope": "137Ba", "quadrupole_coupling_size_MHz": 29.8, "highest_NQR_line_MHz": 17.1}, "Ba2": {"Vzz_1e21_V_per_m2": -6.64, "asymmetry": 0.38, "isotope": "137Ba", "quadrupole_coupling_size_MHz": 37.9, "highest_NQR_line_MHz": 19.4}, "Pt": {"Vzz_1e21_V_per_m2": null}, "As1": {"Vzz_1e21_V_per_m2": 20.5, "asymmetry": 0.9, "Vzz_axis": "towards a neighbouring As", "isotope": "75As", "quadrupole_coupling_size_MHz": 154, "highest_NQR_line_MHz": 86.6}, "As2": {"Vzz_1e21_V_per_m2": 23.9, "asymmetry": 0.97, "Vzz_axis": "along b", "isotope": "75As", "quadrupole_coupling_size_MHz": 180, "highest_NQR_line_MHz": 103}}}, "structure": {"cell": {"a": 12.065, "b": 4.421, "c": 8.847, "beta": 95.14}, "sites": [["Ba", "2a", 0, 0, 0], ["Ba", "4i", 0.3342, 0, 0.3345], ["Pt", "4i", 0.3838, 0, 0.7116], ["As", "4i", 0.0491, 0, 0.3736], ["As", "4i", 0.2926, 0, 0.9468]], "relaxed_in": "r²SCAN+rVV10", "starting_structure": "a calculated one from the Alexandria database"}, "ground_state": {"method": "r²SCAN+rVV10", "program": "dft", "energy_above_hull_meV_per_atom": 20, "magnetic_order": "none"}, "notes_on_the_results": {"notes": ["In 10²¹ V/m², Vzz comes out as +26.8 (asymmetry 0.31) at Pt. That isn't given as a value, since it's what is left of large parts that cancel, on which our codes have disagreed.", "By Löwdin's projections, As1's p orbital along the axis of Vzz holds 1.00 electrons, and the two across it 1.33 each on average; As2's p orbital along the axis of Vzz holds 0.95 electrons, and the two across it 1.29 each on average. These counts move charge from anions to cations, so they compare only between sites with like neighbours, and to about 0.03 electron. In our tests such counts followed large changes of a gradient, but not always those of about 10%.", "At Ba1 and Ba2, a coarser mesh of k-points may change the gradient by up to a quarter, or by 0.04 × 10²¹ V/m² where it is small.", "Where the asymmetry is near 1, Vzz's sign and axis say little."]}, "run_times": {"this_property": ["r²SCAN+rVV10 single point with electric field gradients, 2 runs (9 atoms): 23 s (800 k-points) and 38 s (1,920 k-points) on 16 vCPUs (AMD EPYC).", "r²SCAN+rVV10 single point (9 atoms, 384 k-points): 18 s on 16 vCPUs (AMD EPYC).", "Together these used 21 vCPU-minutes."]}}